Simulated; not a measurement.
{"formula": "CsLi2Cd2Cl7", "space_group": "I4/mmm", "property": "refractive index and optical absorption", "method": {"name": "r²SCAN+rVV10 by independent particles, moved to HSE06's gap, without excitons, local fields, phonons or spin–orbit coupling", "program": "dft", "known_error": "In our tests on 54 crystals with direct gaps over 1.2 eV, it missed the refractive index measured below the gap by 3% on average, while Abbe numbers were about a quarter too high, and absorption near the edge was often only half the measured."}, "notes": ["The onsets share the error of HSE06's gap. In our tests on 31 oxides and halides of Zn, Cd, Ga, In, Ge, Sn or Sb, HSE06's gap was nearly always narrower than the measured one, by 0.55 eV on average.", "The remaining notes are on the crystal's structure and ground state.", "The gap of a halide in r²SCAN+rVV10 is typically 25 to 35% too narrow, by our tests."], "values": {"refractive_index_at_long_wavelengths": 1.79, "electronic_permittivity": 3.21, "refractive_index_at_589_nm": 1.82, "birefringence_at_long_wavelengths": 0.001, "birefringence_at_589_nm": 0.002, "abbe_number": 35, "onset_of_direct_absorption_at_1_per_μm_eV": 4.39, "onset_above_band_gap_eV": 0.48, "onset_of_direct_absorption_at_10_per_μm_eV": 5.71, "direct_absorption_at_589_nm_per_μm": 0, "efficiency_of_an_ideal_solar_cell_0.5_μm_thick_by_direct_absorption_percent": 0.0}, "structure": {"cell": {"a": 5.235, "c": 20.722}, "sites": [["Cs", "2a", 0, 0, 0], ["Li", "4d", 0, 0.5, 0.25], ["Cd", "4e", 0, 0, 0.3754], ["Cl", "2b", 0, 0, 0.5], ["Cl", "4e", 0, 0, 0.2514], ["Cl", "8g", 0, 0.5, 0.1264]], "relaxed_in": "r²SCAN+rVV10", "starting_structure": "a calculated one from the Alexandria database"}, "ground_state": {"method": "r²SCAN+rVV10", "program": "dft", "energy_above_hull_meV_per_atom": 16, "magnetic_order": "none"}, "notes_on_the_results": {"notes": ["Every transition is moved up by 0.77 eV, which makes the least direct gap 4.38 eV, as in HSE06. The band gap in HSE06 is 3.91 eV, and without phonons nothing is absorbed between the two.", "The transition across r²SCAN+rVV10's least direct gap, at Γ, is allowed: its Kane energy 2|p|²/m is 2.55 eV, as a mean over polarisations (3.8 across c and 0.00 along c). That is summed over the 2 transitions within about 0.03 eV of the lowest. Another strong transition lies only 0.13 eV higher, and isn't counted.", "Some polarisation reaches 1 per μm at 4.38 eV, and at 4.49 eV all of them do, a spread of 0.11 eV. By axis, it is first reached at 4.38 eV across c and 4.49 eV along c.", "Up to 11 eV, the mean ε₂, smoothed by 0.1 eV, has peaks of 2.5 at 7.1 eV, 4.1 at 9.2 eV and 4.2 at 10.3 eV."]}, "run_times": {"this_property": ["HSE06 single point with band energies (12 atoms, 25 k-points, bands at 6 k-points): 19 s on 16 vCPUs (Intel Xeon).", "r²SCAN+rVV10 single point with independent-particle optics (12 atoms, 64 k-points, 105 bands, k·p interpolation between the k-points): 48 s on 4 vCPUs (Intel Xeon).", "r²SCAN+rVV10 single point with independent-particle optics (12 atoms, 64 k-points, 1 k-point for the optics, 27 empty bands): 28 s on 4 vCPUs (Intel Xeon).", "Together these used 10 vCPU-minutes."]}}